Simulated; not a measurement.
{"property": "formation energy and charge levels of a defect in a 2D semiconductor or insulator", "host": "monolayer MoSe₂ (2H)", "formula": "MoSe2", "defect": "Te on a site of Se beside Te on a site of Se across the layer", "symbol": "Te_Se–Te_Se(across)", "series": ["Atoms on a site of Se, beside another of the same across the layer, in monolayer MoSe₂, with what is put in changing", "Monolayers with Te on the site of an anion beside Te on the site of an anion across the layer, with the host changing"], "method": "Plane-wave PAW DFT in our DFT code, on a free-standing monolayer that repeats only in its plane, with no symmetry and no vibrations. r²SCAN+rVV10 made 64 rough relaxations in a cell of 48 sites at one k-point, from different sites, remade bonds, random moves and net spins, and from the lowest neutral shapes among 120 relaxations in a learned potential. The search had no starts from the learned potential PET-MAD. In 3,051 other cases its starts gave a neutral form over 0.1 eV (4% of a typical gap) below the other first starts' in 1.0%, and such a form of another defect in 2.4%. That test covered only neutral states. r²SCAN+rVV10 relaxed the lowest few at each charge in the main cell of 108 sites at Γ, and HSE06, which has no dispersion here, relaxed the lowest few of those, and each charge's shape at the next. r²SCAN+rVV10 also tried HSE06's lowest. rev-vdW-DF2 relaxed only r²SCAN+rVV10's lowest, or failing that HSE06's. Each of these three functionals has its own lattice, which is held. Forces were brought under 0.025 eV/Å. The charges from −2 to +2 were tried. The screened hybrid is a single point on HSE06's structure. It is r²SCAN with a share of exact exchange that follows the sheet's calculated screening, from 6% at short range to 100% at long range. Spin–orbit coupling is only in the values that name it, which are single points with any moment along the normal. Each listed charge's lowest state in the main cell was tested by our DFT code's search for lower electronic states. A charged cell is corrected to a lone defect by our own form of the dielectric-slab correction (after Komsa and others, Phys. Rev. X 4, 031044), with r²SCAN+rVV10's static polarisabilities and the far atoms' potentials.", "lab_check_and_known_error": "This kind missed its lab check for levels, sites and ionisation energies, and passed it for the type of doping. The levels were measured by tunnelling in Mo and W dichalcogenides on substrates, while these sheets are free, and are themselves uncertain by 0.1 to 0.35 eV. With spin–orbit shifts added, HSE06's one-electron levels missed 21 measured depths by 0.30 eV on average (14% of the gap, against a mark of 10%), mostly by being shallower, and ordered 87% of clearly different pairs rightly. Its charge transition levels missed 12 by 0.29 eV (15%), the screened hybrid's by 0.27 (14%), and both ordered only 55% rightly. HSE06 had the measured type of doping in 24 of 26 cases, and the site, shape or spin in 10 of 14, some of them measured on thicker crystals, and two hosts' ionisation energies missed by 3% on average. Before doubtful measurements were set aside those were 25 of 29, 10 of 15 and, for three hosts, 6%. No formation energy was checked against a measurement. In r²SCAN+rVV10, and mostly in Mo and W dichalcogenides, a cell about twice as large moved formation energies and levels by 0.02 eV on average (under 1% of the mean energy or gap), though a shallow carrier's can move by 0.2. In that functional VASP repeated 49 formation energies to 0.02 eV on average (0.7% of their mean size), and 99 levels to under 0.01 eV (0.3% of the gap). In 59 cases from across this kind, a search with three times the starts found an HSE06 state that was over 0.1 eV lower (4% of a typical gap) at 10 of 195 charges, by up to 0.85 eV, though at none in a Mo or W dichalcogenide.", "definitions": "A defect counts as named while its guests stay near their sites and no other atom leaves its own by most of a bond. Other defects of the same atoms, such as swaps, weren't searched in full. Charge transition levels are thermodynamic, between the lowest shapes and spins found at each charge, and include the weakly screened energy of charging a sheet in vacuum. Of the band gaps, only the screened hybrid's and G₀W₀'s have that energy too, so a level just beyond another method's edge (a negative depth) can be inside a free sheet's gap. The screened hybrid's depths can be a few tenths of an eV too large, as its gap is mostly wider than G₀W₀'s and lacks spin–orbit coupling. A substrate or a dielectric would narrow the gap, and make donors and acceptors shallower. A carrier spreads over the cell if its mean weight on the outer half of the atoms is over 60% of that on all. A charge that is only such a carrier isn't counted, and a method that doesn't hold a charge has no value for its levels. A defect that is positive at mid-gap acts as a donor, and one that is negative as an acceptor, while a neutral one may still be a deep trap. There two charges are given where a level lies within 0.1 eV, and a neutral defect's spread carrier counts as given up. The screening length is 2π times the in-plane polarisability. One-electron levels are Kohn–Sham eigenvalues above that method's valence band, aligned by the far atoms with no charge correction. They're among the ten bands on either side of the last filled one, less those that spread over the cell. Without spin or spin–orbit coupling each holds two electrons. HSE06's solid reservoirs have r²SCAN+rVV10's cells, which are scaled to its own minimum unless they hold layers, chains or molecules. In a limit that is rich in one of the host's elements, the monolayer sets the other's, and no further compound is considered. A method in which the monolayer is unstable against its elements has no such limits. Heights count from the bent sheet, and nearest atoms are in Å from the defect's middle, with z along the normal. Moments are Hirshfeld's. A small v is a vacancy.", "notes": ["At the charge +2, r²SCAN+rVV10 didn't hold a further hole at the defect.", "At the charge +1, HSE06 didn't hold a further hole at the defect.", "At the charge -2, r²SCAN+rVV10 didn't hold a further electron at the defect."], "host_values": {"lattice_constants_Å": {"HSE06": [3.281], "r²SCAN+rVV10": [3.304], "rev-vdW-DF2": [3.304]}, "bonds_in_HSE06_Å": {"Mo–Se": [2.51]}, "band_gap_eV": {"HSE06": 1.98, "screened hybrid": 2.44, "r²SCAN+rVV10": 1.57, "rev-vdW-DF2": 1.49, "r²SCAN+rVV10 with spin–orbit coupling": 1.46, "G₀W₀ from r²SCAN, on HSE06's structure": 2.18}, "valence_band_from_the_vacuum_eV": {"HSE06": -5.72, "screened hybrid": -5.99, "r²SCAN+rVV10": -5.58, "rev-vdW-DF2": -5.53, "r²SCAN+rVV10 with spin–orbit coupling": -5.48}, "static_screening_length_in_r²SCAN+rVV10_Å": 49.5, "carriers_trapped_by_the_perfect_sheet": {"about": "In the same cells and methods, the sheet with no defect was searched for a pair of holes or of electrons that traps itself, from joined atoms and broken bonds, and in HSE06 for a single carrier, from a few distortions. A positive depth means that they are lower trapped than in the band, and a negative one that the state is metastable. No barrier to trapping was calculated, and none of this was checked against a measurement.", "states": [{"carriers": "an electron", "structure_in_HSE06": "No bond is made or broken. The largest moment is 0.53 μB, on Mo.", "transition": "(0/-1)", "below_the_conduction_band_eV": {"HSE06": -0.29, "screened hybrid": -0.07}}]}, "formation_energy_eV_per_formula_unit": {"HSE06": -2.31, "r²SCAN+rVV10": -2.05, "rev-vdW-DF2": -1.85}}, "formation_energy_when_neutral_eV": {"from solid Te (P3_121) and solid Se (P3_121)": {"HSE06": 1.43, "r²SCAN+rVV10": 1.5, "rev-vdW-DF2": 1.41}, "on the two limits": "They are lower bounds, since a guest's own compounds with the host's elements may form first, which can raise them by several eV.", "Mo-rich, with Te from solid Te (P3_121)": {"HSE06": -0.88, "r²SCAN+rVV10": -0.55, "rev-vdW-DF2": -0.43}, "Se-rich, with Te from solid Te (P3_121)": {"HSE06": 1.43, "r²SCAN+rVV10": 1.5, "rev-vdW-DF2": 1.41}}, "energy_to_part_it_into_its_two_neutral_defects_eV": {"HSE06": 0.0, "r²SCAN+rVV10": 0.0, "rev-vdW-DF2": -0.01}, "charge_with_the_Fermi_level_at_mid_gap": {"HSE06": "0", "screened hybrid": "0", "r²SCAN+rVV10": "0", "rev-vdW-DF2": "0"}, "charges_stable_within_the_gap": {"HSE06": [0], "screened hybrid": [0]}, "charge_transition_levels": [{"transition": "(0/-1)", "from_the_vacuum_eV": {"HSE06": -3.55, "screened hybrid": -3.54}, "above_the_valence_band_eV": {"HSE06": 2.17, "screened hybrid": 2.44}, "below_the_conduction_band_eV": {"HSE06": -0.2, "screened hybrid": -0.01}, "notes_on_the_results": {"caution": ["In HSE06 and the screened hybrid the perfect sheet's own level for trapped electrons is deeper than this one or within 0.2 eV of it, so in this step the defect holds them little better, if at all."]}}], "agreement_of_the_methods": "HSE06, r²SCAN+rVV10 and rev-vdW-DF2 agree on the sign of the formation energy from the elements, and span 0.09 eV, or 6% of the largest. HSE06, screened hybrid, r²SCAN+rVV10 and rev-vdW-DF2 agree on its charge at mid-gap. From the vacuum, the 2 functionals' (0/-1) levels span 0.01 eV, or 1% of HSE06's gap.", "states": [{"charge": 0, "method": "HSE06", "net_spin_μB": 0, "structure": "One Te lies 0.18 Å outwards from a site of Se, with 3 Mo at 2.69 Å. One Te lies 0.18 Å outwards from a site of Se, with 3 Mo at 2.69 Å. The two sites are 3.30 Å apart, one above the other. The Te and the other Te are 3.66 Å apart.", "Bader_charges_e": ["Te -0.20", "Te -0.20"], "one_electron_levels_in_the_gap_eV": {"HSE06": [], "r²SCAN+rVV10 with spin–orbit coupling": []}, "nearest_atoms": ["Te 0.00 0.00 1.83", "Te 0.00 0.00 -1.83", "Mo 0.00 -1.96 0.00", "Mo 1.70 0.98 0.00", "Mo -1.70 0.98 0.00", "Se 3.32 0.00 -1.65", "Se 1.66 -2.87 1.65", "Se 1.66 -2.87 -1.65", "Se 3.32 0.00 1.65", "Se 1.66 2.87 -1.65", "Se -3.32 0.00 -1.65", "Se -1.65 2.87 1.65", "Se -1.65 2.87 -1.65", "Se 1.66 2.87 1.65", "Se -3.32 0.00 1.65", "Se -1.66 -2.87 1.65", "Se -1.66 -2.87 -1.65"]}, {"charge": -1, "method": "HSE06", "net_spin_μB": 1, "structure": "One Te lies 0.14 Å outwards and 0.05 Å sideways from a site of Se, with 3 Mo at 2.69 and 2.71 (×2) Å. One Te lies 0.14 Å outwards and 0.05 Å sideways from a site of Se, with 3 Mo at 2.69 and 2.71 (×2) Å. The two sites are 3.30 Å apart, one above the other. The Te and the other Te are 3.58 Å apart.", "largest_moments_μB": ["Mo 0.55", "Mo 0.55", "Mo -0.27", "Mo 0.08", "Mo 0.08", "Mo -0.07", "Mo -0.07"], "Bader_charges_e": ["Te -0.25", "Te -0.25"], "one_electron_levels_in_the_gap_eV": {"HSE06": ["1.34: up, filled, 69% on Mo, 24% on Se, 8% on Te", "0.24: down, filled, 71% on Mo, 26% on Se"]}, "charge_correction_eV": 0.71, "nearest_atoms": ["Te 0.00 0.00 1.79", "Te 0.00 0.00 -1.79", "Mo 1.74 1.01 0.00", "Mo 0.12 -2.04 0.00", "Mo -1.71 1.12 0.00", "Se -3.28 0.02 1.64", "Se -1.62 -2.85 1.64", "Se -1.62 -2.85 -1.64", "Se -3.28 0.02 -1.64", "Se 3.35 0.01 1.65", "Se 3.35 0.01 -1.65", "Se 1.68 2.89 1.65", "Se 1.68 2.89 -1.65", "Se -1.62 2.95 1.69", "Se -1.62 2.95 -1.69", "Se 1.74 -2.88 1.69", "Se 1.74 -2.88 -1.69"]}], "run_times": ["r²SCAN+rVV10 single point in our DFT code (48 atoms): 16 s on 4 vCPUs (AMD EPYC).", "r²SCAN+rVV10 rough relaxations of the search, up to eight in turn, in our DFT code, 15 runs (48 atoms): 60 to 1,516 s each on 4 vCPUs (AMD EPYC 9755).", "relaxations with a learned potential, and not DFT (48 atoms): 6 s on one shared H100.", "r²SCAN+rVV10 single point in our DFT code, 3 runs (108 atoms): 37 to 96 s each on 16 vCPUs (AMD EPYC, AMD EPYC 9755).", "r²SCAN+rVV10 relaxation in our DFT code, 9 runs (108 atoms): 106 to 406 s each on 16 vCPUs (AMD EPYC 9755, Intel Xeon 6975P-C).", "HSE06 single point in our DFT code (108 atoms): 18 s on one H200.", "HSE06 relaxation in our DFT code, 4 runs (108 atoms): 15 to 55 s each on one H100.", "HSE06 search for a lower electronic state in our DFT code, 2 runs (108 atoms): 45 to 52 s each on one H100.", "r²SCAN+rVV10 search for a lower electronic state in our DFT code (108 atoms): 838 s on 16 vCPUs (AMD EPYC 9755).", "screened hybrid single point in our DFT code (108 atoms): 23 s on one H200.", "screened hybrid single point with a search for a lower electronic state in our DFT code, 2 runs (108 atoms): 40 to 130 s each on one H100.", "rev-vdW-DF2 single point in our DFT code (108 atoms): 30 s on 16 vCPUs (AMD EPYC).", "rev-vdW-DF2 relaxation with a search for a lower electronic state in our DFT code, 2 runs (108 atoms): 86 to 544 s each on 16 vCPUs (AMD EPYC 9755).", "r²SCAN+rVV10 spin–orbit single point in our DFT code (108 atoms): 14 s on one H200.", "r²SCAN+rVV10 spin–orbit single point with a search for a lower electronic state in our DFT code (108 atoms): 20 s on one H100."]}